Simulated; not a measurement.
{"formula": "Ni3Cu", "space_group": "Cmmm", "property": "magnetocrystalline anisotropy and orbital moments", "method": {"name": "r²SCAN with spin–orbit coupling, in the projected form, by second variation, summed by tetrahedra, without the spins' canting", "program": "dft", "known_error": "On 20 ferromagnetic metals in our tests, given their measured structures and orders, it had the measured easy direction for 16 and the anisotropy constant within a factor of two for 10, but another order can reverse its sign. r²SCAN has no unique form for spins that can tilt. On 60 random magnets with small cells, in the DFT code but with smearing, older PAW data and coarser k-meshes, the spin–orbit part in its multicollinear form, which we trust less, differed from the projected form's by a median of 21%, and had the other sign for 6."}, "notes": ["The anisotropy is for 0 K, and includes the dipolar energy. We haven't tested the orbital moments against measurements.", "An element's sites are numbered as they come in the structure.", "The remaining notes are on the crystal's structure and ground state.", "r²SCAN can give a metal moments that are too large, or that the real one lacks, and can choose the wrong order."], "caution": "Some of these results are doubtful; see the notes after them.", "structure": {"cell": {"a": 4.96, "b": 7.008, "c": 2.463}, "sites": [["Ni", "2a", 0, 0, 0], ["Ni", "4f", 0.25, 0.25, 0.5], ["Cu", "2b", 0.5, 0, 0]], "relaxed_in": "r²SCAN", "starting_structure": "a calculated one from the Alexandria database"}, "values": {"anisotropy_constant_MJ_per_m3": 0.059, "anisotropy_energy_meV_per_magnetic_atom": 0.0053, "easy_axis": "b", "hard_axis": "a", "direction_is_clear_of_the_k_point_error": false, "spin_magnetisation_T": 0.52, "orbital_moments_μB": {"spins along b": {"Ni1": 0.052, "Ni2": 0.048}, "spins along c": {"Ni1": 0.044, "Ni2": 0.05}}}, "ground_state": {"method": "r²SCAN", "program": "dft", "energy_above_hull_meV_per_atom": 45, "magnetic_order": "ferromagnetic"}, "notes_on_the_results": {"notes": ["Spin–orbit coupling is added to the collinear state by second variation. In r²SCAN the spin moments within atomic spheres are Ni1 0.75, Ni2 0.66 μB.", "The easiest direction comes out as b. Spins along c cost 0.0053 meV per magnetic atom more, and along a, the hardest, 0.0165. The barrier between the first two is K = 0.059 MJ/m³, to within about 0.064 from the k-points and how they are summed. K is too near its error, so which direction is easier isn't settled.", "In meV per magnetic atom, the energy along c less that along b is made of −0.0001 from spin–orbit coupling in second variation with smearing, +0.0066 from removing the smearing and −0.0012 from the dipolar fields between the atoms (without a sample's shape). Half the change in each element's spin–orbit energy is Ni −0.0073, Cu +0.0063. That splits what two elements cause together equally between them, and would add up to the first part if second order were exact. The shares leave out what removing the smearing adds, so they are at best a rough guide to which element causes the anisotropy.", "Orbital moments are means over a site's atoms, projected on orthogonalised (Löwdin) atomic orbitals, in second variation, and positive where parallel to the atom's spin.", "The anisotropy field 2|K|/M would be 0.287 T and the hardness 0.53, but no field, magnetic hardness or energy product is given as a value, since K's sign isn't settled.", "The elements' parts nearly cancel, so second variation may be far off a self-consistent result.", "The dipolar part is summed over the spin density of the run without spin–orbit coupling. It leaves out each atom's field on itself, taking an atom to be all the points that lie nearest to it.", "In its projected form, r²SCAN sees the spin density only along the direction that is being tested, so a tilt of the spins away from that direction has no exchange field. Symmetry lets the spins cant when they lie along some of these directions. The projected form leaves out the energy of that canting, which can exceed the whole anisotropy, and reverse its sign.", "The finest k-mesh has 8,192 points. The directions' energies are summed on it by tetrahedra, which have no smearing but converge more slowly with the k-mesh. The density, the spin and orbital moments and the elements' shares have a Gaussian smearing of 0.1 eV. The PAW data and the cutoff, of 528 eV, are the defaults of the DFT code.", "The remaining notes are on the crystal's structure and ground state.", "Another structure of this formula, one from Alexandria in space group R-3m, lies 19 meV per atom below the crystal."]}, "run_times": {"this_property": ["r²SCAN single point (4 atoms, 1,024 k-points, spin-polarised): 48 s on 4 vCPUs (Intel Xeon).", "NumPy and SciPy, dipolar sum over the spin density: 3 s on 4 vCPUs (Intel Xeon).", "r²SCAN single point with force-theorem magnetic anisotropy, continued from the converged state (4 atoms, 1,024 k-points, 8,192-point k-mesh for the non-self-consistent bands, spin-polarised): 5.7 min on 4 vCPUs (Intel Xeon).", "Together these used 26 vCPU-minutes."]}}